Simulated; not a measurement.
{"step": "Hf(NH2)Br3* + H* → Hf(NH2)Br2* + HBr*", "face": "HfN(100)", "about": "Part of a network of reactions for the thermal atomic layer deposition of HfN on itself. The slab was cut from the crystal at rev-vdW-DF2's lattice (a = 4.529 Å), and is 6.9 Å thick, with its lowest 50% of atoms held and Hf and N outermost. In rev-vdW-DF2 it had the lowest surface energy of 6 endings with the film's own formula, of 6 low-index faces that aren't polar, each in its smallest cell. In rev-vdW-DF2's tests of this slab with Cl, CO and an adatom, a finer k-mesh than the energies' moved an energy of adsorption by up to 0.02 eV (1.1%), a wider cell (where the site was the same) by 0.01 eV (0.6%), and more held layers by 0.07 eV (3.0%), where the percentages are of those energies' mean size. Its low work function can bring the program's warning of density in the vacuum, but 7.5 Å more vacuum moved the energies of NH₃, NH₂ and Br by at most 0.001 eV (0.1% of their binding). Vibrations are taken on a rigid slab, so by the reduced mass the stretch of a bond to one of its N, other than H's, can be a quarter or more too low.", "method": "Plane-wave PAW DFT in our DFT code. rev-vdW-DF2 made the structures and vibrations, from starts that learned potentials proposed, and r²SCAN+rVV10, optB88-vdW and RPBE are single points on those structures. optB88-vdW is close kin to rev-vdW-DF2, so their agreement shows little, and RPBE has no dispersion, so it binds large fragments too weakly. A star marks what is adsorbed. Each fragment is alone in its cell on a clean face, where a film that grows is crowded and rough. Energies are electronic, with no zero-point energy unless they say so. The slab is Hf40N40, with its lowest 40 atoms held, in a cell of 1.03 nm² by 25 Å, with a dipole correction. Its k-mesh is 2×2 shifted for structures and 3×3 for energies, which are extrapolated from a Gaussian smearing of 0.2 eV. Each energy had a search for lower electronic states. rev-vdW-DF2's also tested for a magnet, and the other methods have spin only where it found one. Wavenumbers are with the slab held still, so by the reduced mass the stretch of a bond to one of its atoms is too low, by up to about half where that atom is much the lighter. Reactants and products are each at their lowest found, and apart, from runs that aren't among those timed here. Atoms count as bonded within 1.22 times the sum of their covalent radii plus 0.1 Å, and hollows of different stacking aren't told apart.", "search": "The learned potential PET-MAD began 36 scans and 80 guesses with the bonds half made, and refined the lowest. Another learned potential climbed from 32 copies of the lowest tops. DFT tried 2 of the lowest paths, and a lower one may exist. Moves between sites and conformers are taken to be faster than the step. One calculator jumped between all these structures, which is the likely cause of any warning on its trajectory's energy.", "known_errors": ["Against 15 barriers of small molecules on Ru, Rh, Ir and NiAl, derived from measurements (three are those of functionals that match molecular beams, one of them RPBE), the mean absolute error was 0.41 eV (46% of the mean size) in rev-vdW-DF2, 0.50 (55%) in r²SCAN+rVV10, 0.35 (39%) in optB88-vdW and 0.16 (18%) in RPBE. On average rev-vdW-DF2 put the 7 from the gas 0.56 eV (77%) too low, the 5 splittings on the surface 0.29 eV (31%) too low and the 3 recombinations 0.28 eV (22%) too high. In rev-vdW-DF2, 29 differences between them of over 0.2 eV (0.87 on average) were 58% off, and 86% had the right sign. So rev-vdW-DF2 missed our pass mark (0.2 eV and 25%, with differences under 50% off and 85% right in sign). RPBE met it. Trends between faces are barely tested. No measured case had a halogen, a precursor or a large ligand, or was on Mo or a silicide.", "In all 26 whole reactions that were checked against tabulated enthalpies (of metal halides, carbonyls and RuO₄), all four methods put the way from the gaseous precursor to the film too far uphill, by a mean 1.6 to 1.9 eV a molecule (47% to 57% of the mean size). Their spread doesn't show this error, and how it's shared among the steps is unknown.", "A random 162 steps were searched again on PET-MAD alone, about three times as hard and from another seed. In rev-vdW-DF2 its top was over 0.1 eV lower (about 14% of a typical barrier) in 24, and that much higher in 11. Only 10 of the lower ones were converged saddles that lead to the products, and those were at most 0.5 eV lower.", "As a test of the program alone, VASP made r²SCAN+rVV10 single points on the same structures for 1099 steps of smaller fragments without spin. Its barriers differed from our DFT code's by a mean 0.004 eV (0.6% of their mean size), and by at most 0.03."], "outcome": "The top is a saddle that was converged on DFT's forces, with a negative curvature along its mode. DFT relaxations from its two sides gave the structures before and after it. Those could stop at 0.05 eV/Å, so either may be a shelf and no true minimum.", "top_above_the_reactants_eV": {"rev-vdW-DF2": 3.2, "r²SCAN+rVV10": 3.61, "optB88-vdW": 3.29, "RPBE": 3.17, "range": "0.44 eV, 13% of their mean size (0.41 eV without RPBE)"}, "rates": {"about": "By transition-state theory, at kT/h over the highest in free energy of the top and the two sides, with no tunnelling, diffusion or count of equivalent paths. Where two fragments meet, a constant is per site, and is to be multiplied by both coverages. The adsorbate's atoms vibrate harmonically on a rigid slab, with imaginary modes and those under 50 cm⁻¹ raised to that, which understates the entropy of what is loosely bound.", "°C": [200, 300, 400], "forward": {"rev-vdW-DF2_zero_point_change_to_the_top_eV": -0.05, "rev-vdW-DF2_prefactor_over_the_top_at_300_°C_per_s": "2.4e+13", "log10_rate_constant_per_s": {"rev-vdW-DF2": [-20.3, -14.3, -10.2], "r²SCAN+rVV10": [-24.6, -17.9, -13.2], "optB88-vdW": [-21.2, -15.1, -10.9], "RPBE": [-19.9, -14.1, -9.9], "range": [4.7, 3.8, 3.3], "range_without_RPBE": [4.3, 3.6, 3.0]}}}, "in_rev-vdW-DF2": {"apart": {"Hf(NH2)Br3*": "Hf to 4 Hf and 1 N; Br to 1 Hf (×3); N to 1 Hf", "H*": "H to 1 Hf", "Hf(NH2)Br2*": "Hf to 4 Hf and 1 N; Br to 1 Hf (×2); N to 1 Hf"}, "along_the_path": {"before": {"eV_against_the_top_on_the_structures_mesh": -3.02, "parting_Hf1–Br3_Å": 2.62, "forming_Br3–H8_Å": 3.17, "bonded": "Hf to 4 Hf and 1 N; Br to 1 Hf (×3); N to 1 Hf; H to 1 Hf"}, "top": {"eV_against_the_top_on_the_structures_mesh": 0.0, "parting_Hf1–Br3_Å": 3.45, "forming_Br3–H8_Å": 1.62, "bonded": "Hf to 4 Hf and 1 N; Br to 1 Hf (×3); N to 1 Hf"}, "after": {"eV_against_the_top_on_the_structures_mesh": -0.28, "parting_Hf1–Br3_Å": 4.68, "forming_Br3–H8_Å": 1.53, "bonded": "Hf to 4 Hf and 1 N; Br to 1 Hf (×3); N to 1 Hf"}}, "at_the_top": {"bonds_to_the_slab_Å": {"Hf1–N(s)": [2.08], "Hf1–Hf(s)": [3.07, 3.12, 3.15, 3.2], "Br2–Hf(s)": [2.82], "Br3–Hf(s)": [3.2], "Br4–Hf(s)": [2.78], "N5–Hf(s)": [2.28]}, "own_bonds_Å": {"Hf1–Br2": 2.65, "Hf1–Br4": 2.76, "Hf1–N5": 2.17, "N5–H6": 1.03, "N5–H7": 1.03, "Br3–H8": 1.62}, "bader_charge_e": -0.83, "bader_charges_e": {"Hf1": 1.57, "Br2": -0.68, "Br3": -0.37, "Br4": -0.68, "N5": -1.34, "H6": 0.35, "H7": 0.36, "H8": -0.04}, "work_function_eV": {"clean": 2.87, "with_it": 3.63}, "d_band_centre_of_the_bonded_atoms_when_clean_eV": 1.44, "largest_move_of_a_slab_atom_Å": 0.15, "wavenumbers_cm-1": "68i 28 45 50 55 65 74 100 106 144 157 189 189 298 339 349 473 525 654 668 1252 1470 3338 3416", "structure_Å": "Hf1 0.00 0.00 2.09; Br2 2.34 -1.05 2.77; Br3 0.48 3.33 2.86; Br4 -1.29 -2.35 2.75; N5 -1.97 0.91 2.28; H6 -2.70 0.37 2.74; H7 -1.96 1.86 2.68; H8 0.38 4.79 3.56; Hf(s) 1.01 2.01 0.00; Hf(s) 2.05 -1.11 -0.03; Hf(s) -2.10 0.96 0.00; Hf(s) -1.06 -2.17 -0.01; N(s) -0.04 -0.09 0.02"}}, "notes": ["HBr* has no energy, as it relaxed to Br* + H*."], "doubts": ["Some of these results are doubtful; see the notes after them."], "notes_on_the_results": {"doubts": ["No minimum was found for HBr on this face, so the barrier leaves out the products. With HBr as a gas they lie 3.68 eV above the reactants in rev-vdW-DF2, and 0.48 eV above this top, so freeing it takes at least that much more."]}, "run_times": ["a search for a fragment's poses with the learned potential PET-MAD (87 atoms): 548 s on 16 vCPUs (Intel Xeon).", "a search for a step's saddles with the learned potential PET-MAD (88 atoms): 1,490 s on 16 vCPUs (Intel Xeon).", "rev-vdW-DF2 search for a saddle and its ends in our DFT code, with the learned potential PET-MAD choosing the steps (88 atoms): 8,329 s on 16 vCPUs (Intel Xeon).", "rev-vdW-DF2 relaxation of a slab in our DFT code (80 atoms): 41 s on 16 vCPUs (AMD EPYC).", "rev-vdW-DF2 single point on a slab in our DFT code, with a search for lower electronic states, 3 runs (80 to 88 atoms): 50 to 1,924 s each on 16 vCPUs (AMD EPYC, Intel Xeon).", "r²SCAN+rVV10 single point on a slab in our DFT code, with a search for lower electronic states, 2 runs (80 to 88 atoms): 185 to 728 s each on 16 vCPUs (AMD EPYC, Intel Xeon).", "optB88-vdW single point on a slab in our DFT code, with a search for lower electronic states, 2 runs (80 to 88 atoms): 68 to 84 s each on 16 vCPUs (AMD EPYC).", "RPBE single point on a slab in our DFT code, with a search for lower electronic states, 2 runs (80 to 88 atoms): 60 to 196 s each on 16 vCPUs (AMD EPYC, Intel Xeon).", "searches for saddles and their ends with a learned potential, and not DFT (88 atoms): 37 s on one shared H100.", "rev-vdW-DF2 force constants of an adsorbate by finite differences in our DFT code, 2 runs (88 atoms): 1,401 to 1,770 s each on 16 vCPUs (Intel Xeon)."]}